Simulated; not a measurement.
{"formula": "PbCuF6", "space_group": "P-1", "property": "relaxed structure and formation energy", "method": {"name": "r²SCAN+U (U = 3 eV on Cu)", "program": "dft", "known_error": "On oxides, oxysalts and halides of mono- and divalent Cu in our tests, each left out of the fit of its elements' energies, it missed measured formation enthalpies by 0.02 eV per atom on average. Its competing phases and elements may have used any of our builds. Put on one zero, their energies agreed within 0.13 meV per atom in nine of ten, but about one magnetic run in fifty ended in another state."}, "notes": ["A learned potential took the relaxation's first steps, and DFT finished it. No distortion of lower symmetry was looked for, except any that an order of spins or orbitals brings, so the crystal may be unstable against one.", "The values with spin–orbit coupling rest on a further run, with no atom moved and the spins started along c. All the others leave it out. In our tests on four compounds of Pb, formation energies lay 0.12 eV per atom below measured enthalpies on average without the coupling, and 0.03 below with it.", "The hull is built from a list of measured and predicted phases of these elements, in the same method. Most of those were relaxed by a learned potential and then loosely by DFT, which in a few left the potential's cell as it was.", "The energies of the metals with a U, and of O₂, F₂ and Cl₂, each have a shift that is fitted to measured formation enthalpies.", "A label such as F1 counts that element's sites, in the structure's order.", "The formation energy is relative to fcc Pb, Cu's fitted energy and F₂'s fitted energy.", "Our list of phases has no other structure of this formula, so none was compared.", "Its gap is called direct or indirect in the zone of the magnetic cell, which is twice as large as the crystal's primitive cell and folds its bands.", "In our tests on five chlorides and bromides, the gap in r²SCAN with a U was up to 1.5 eV too narrow. We have tested no fluoride, whose gap may be several eV too narrow.", "r²SCAN+U can choose the wrong magnetic order, or give one to a crystal that really has none.", "Where Cu is beyond divalent, the gap and the moments can be false: r²SCAN with a U gave both to LaCuO₃, whose films are paramagnetic metals (Wang et al., arXiv:2504.07369, 2025)."], "caution": "Some of these results are doubtful; see the notes after them.", "values": {"formation_energy_eV_per_atom": -2.017, "energy_above_hull_meV_per_atom": 0, "band_gap_eV": 2.04, "gap_is_direct": true, "least_direct_gap_eV": 2.04, "density_g_per_cm3": 5.84, "volume_Å3_per_atom": 13.68, "magnetic_order": "antiferromagnetic", "kind_of_order_is_decided_in_this_method": true, "net_moment_μB_per_formula_unit": 0.0, "formation_energy_with_spin_orbit_eV_per_atom": -1.98, "band_gap_with_spin_orbit_eV": 2.06, "dimensions_of_bonding": 3, "is_polar": false, "nearest_neighbours_Å": {"Cu–F": 1.93, "Pb–F": 2.03}, "neighbours": {"Pb": "6 F (2 at 2.03 and 4 at 2.11 Å) [PbF₆ octahedron]", "Cu": "6 F (4 at 1.93 and 2 at 2.20 Å) [CuF₆ octahedron, uneven bonds]", "F1": "1 Pb at 2.03 Å and 1 Cu at 2.20 Å (Pb–F–Cu 137°)", "F2": "1 Cu at 1.93 Å and 1 Pb at 2.11 Å (Cu–F–Pb 136°)", "F3": "1 Cu at 1.93 Å and 1 Pb at 2.11 Å (Cu–F–Pb 137°)"}, "shortest_distances_of_other_pairs_Å": {"Pb–Cu": 3.74}, "lowest_mixture_of_other_formulas": [{"formula": "PbF4", "space_group": "I4_1/amd", "share_of_atoms": 0.625, "formation_energy_eV_per_atom": -2.075, "structure_is_from": "OQMD"}, {"formula": "CuF2", "space_group": "P2_1/c", "share_of_atoms": 0.375, "formation_energy_eV_per_atom": -1.878, "structure_is_from": "the Materials Project"}], "energy_above_that_mixture_meV_per_atom": -15}, "structure": {"cell": {"a": 5.073, "b": 5.091, "c": 5.527, "alpha": 63.49, "beta": 89.64, "gamma": 62.33}, "sites": [["Pb", "1a", 0, 0, 0], ["Cu", "1f", 0.5, 0, 0.5], ["F", "2i", 0.0921, 0.513, 0.2428], ["F", "2i", 0.2624, 0.8503, 0.7387], ["F", "2i", 0.3994, 0.8654, 0.2561]], "relaxed_in": "r²SCAN+U (U = 3 eV on Cu)", "before_relaxation": {"source": "a calculated one from the Materials Project", "space_group": "P-1", "cell": {"a": 5.084, "b": 5.093, "c": 5.517, "alpha": 63.59, "beta": 89.66, "gamma": 62.03}, "sites": [["Pb", "1a", 0, 0, 0], ["Cu", "1f", 0.5, 0, 0.5], ["F", "2i", 0.1006, 0.5065, 0.2456], ["F", "2i", 0.2618, 0.8515, 0.7341], ["F", "2i", 0.4029, 0.8669, 0.255]]}}, "notes_on_the_results": {"notes": ["Through its 6 F, Pb shares corners with 6 Cu. Through its 6 F, Cu shares corners with 6 Pb.", "The PbF₄ in the mixture lies 20 meV per atom below a measured form, which is in space group I4/mmm (COD 1528583).", "Occupations of the d shells' natural orbitals, out of 1 for each spin, with U = 3 eV on Cu: Cu, majority 1.00 × 2, 0.99 × 3 and minority 1.00 × 2, 0.99, 0.98, 0.19.", "The electrons with a U may settle in several states, and this is the lowest that a search found in this cell."]}, "run_times": {"relaxation_and_ground_state": ["The learned potential PET-MAD, first guess at the structure, which DFT may not use (8 atoms): 10 s on 4 vCPUs (Intel Xeon).", "r²SCAN+U single point, 7 runs (spin-polarised): from 7 s (8 atoms, 100 k-points) to 43 s (16 atoms, 192 k-points) on 4 vCPUs, summing to 2.4 min.", "r²SCAN+U search for the lowest filling of the orbitals, 2 runs (spin-polarised, light settings): 12 s (16 atoms, 12 k-points) and 15 s (8 atoms, 3×3×3 k-mesh) on 4 vCPUs (Intel Xeon).", "r²SCAN+U relaxation (8 atoms, 100 k-points, spin-polarised, 8 steps): 69 s on 4 vCPUs (AMD EPYC 7R43).", "r²SCAN+U single point, 12 runs (light settings): from 9 s (8 atoms, 100 k-points) to 34 s (16 atoms, 40 k-points, spin-polarised) on 4 vCPUs (Intel Xeon), summing to 5.1 min.", "r²SCAN+U single point with band energies, 3 runs (16 atoms, spin-polarised): from 9 s (32 k-points, bands at 11 k-points) to 78 s (192 k-points, bands at 144 k-points) on 4 vCPUs, summing to 2.0 min.", "r²SCAN+U+SOC single point with band energies (16 atoms, 32 k-points, bands at 11 k-points): 54 s on 16 vCPUs (AMD EPYC).", "Together these used 59 vCPU-minutes."]}}